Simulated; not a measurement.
{"material": "amorphous SiO₂/largely crystalline HfO₂ with an oxide layer of 75% B and 25% Sn", "family": "dipole layers between amorphous silica and largely crystalline hafnia", "design": {"dopant": "Sn", "codopant": "B", "share": 75}, "added_cations_1e14_per_cm2": {"B": 5.44, "Sn": 1.81}, "method": "Learned potentials made this structure. NEP89 quenched the two films, and PET-MAD relaxed them, and then, with every mass set to 25 u, melted the middle of the stack at 5000 K, held it at 3200 K for 4.5 ps, cooled it to 1400 K in 9 ps and then to 100 K, and relaxed it. r²SCAN at 500 eV (PAW, Γ point, dipole correction) then relaxed it for up to 12 steps, towards 0.12 eV/Å. Atoms tagged 0 stayed where the potentials put them, and those tagged 2 moved as one body. The undoped stacks' and crystalline oxides' values were calculated beforehand in the DFT code, with the same PAW files. A threshold shift is the vacuum step of a blank, which is the same stack with a layer of HfO₂, less this stack's.", "check_against_measurements": "This method missed its check: for six elements, differences between mean shifts were 0.32 V off, where 0.25 was allowed and predicting no change gives 0.44. That supports a large change's direction, and not its size. The other quantities are unchecked. No measured shift was compared for B. No measured shift was compared for Sn.", "limits": "There is no silicon channel, gate metal or fixed charge, and the layer was put at the interface by hand. The potentials have no explicit long-range electrostatics. PET-MAD's energies favour large dipoles more than r²SCAN's do, so it probably exaggerates differences between layers. The slab's free faces can set its gap. The melt's height is fixed by an assumed volume for each oxide, which the added thickness mostly repeats.", "note": "This is one small glass. Its step scatters from glass to glass by 0.6 to 1.2 V, depending on the layer, so only the mean of many is a prediction. A state's shares are as the DFT code divides it among the atoms, and another division would give other shares.", "zero_of_the_shifts": "The blank only adds HfO₂ to HfO₂, which should shift nothing, yet its vacuum step lies 0.26 ± 0.05 V from that of the stack with no layer, for an unknown cause. So the zero of these shifts is unsure by about that much, and those from the blank were mostly more negative than the measured ones. This layer's mean shift is negative from the blank and positive from the stack with no layer, so the calculation doesn't show which way it moves a threshold.", "threshold_shift_of_all_cells_V": {"mean": -0.013, "standard_error": 0.08, "cells": 111, "mean_from_the_stack_with_no_layer": 0.24}, "r2SCAN": {"vacuum_step_hafnia_less_silica_eV": -0.432, "slab_gap_eV": 1.758, "highest_filled_state_shares": {"O": 0.96, "Si": 0.0, "Hf": 0.04, "B": 0.0, "Sn": 0.0}, "lowest_empty_state_shares": {"O": 0.52, "Si": 0.02, "Hf": 0.04, "B": 0.01, "Sn": 0.41}, "threshold_shift_V": -0.919, "largest_force_left_eV_per_angstrom": 0.56, "dopants": {"B": {"effective_coordination_number": 3.04, "oxygen_bond_angstrom": 1.384, "share_of_its_oxygens_on_Si": 0.29, "share_of_its_oxygens_on_Hf": 0.71}, "Sn": {"effective_coordination_number": 3.88, "oxygen_bond_angstrom": 1.966, "share_of_its_oxygens_on_Si": 0.25, "share_of_its_oxygens_on_Hf": 0.75}}, "Si_O_Si_bridges": 42, "oxygens_on_one_Si": 12, "O_O_bonds": 0}, "structure_from_the_learned_potentials": {"cell_angstrom": [10.5, 10.5, 29.0], "elements": "O O O O Si O O Si O Si O Si O O O O O Si Si O O Si Si Si O Si O O O Si O O O Si Si O O O Si O Si O O Si O Si O O Si O O O O O Si O O O O O O Si O Si Si O O O Si O O Si O O Hf O O O O O Hf O Hf Hf O O O Hf Hf O Hf Hf O O Hf Hf O O O O O O O O O Hf O O Hf Hf O O O O O O O Hf O O O Hf Hf Hf O Hf Hf O O O Hf O O O Hf O O O Hf O Hf O Hf O B O O O O O O O B O O B O Sn O B O B O Sn B", "tags": "111010101100111010101010011111110101000001110000000000011001110011110001112212122212112122222111111122121221212212112121112111222212211221112122111111111111111111111", "positions_angstrom": [[1.405, 5.619, 12.136], [7.814, 8.184, 9.976], [6.104, 4.765, 16.518], [5.884, 2.443, 5.701], [0.554, 4.268, 12.498], [0.564, 1.267, 5.616], [5.671, 3.773, 10.451], [8.22, 1.629, 8.501], [8.797, 5.886, 9.407], [5.804, 5.241, 11.159], [4.979, 0.571, 7.467], [3.121, 4.092, 7.884], [0.788, 9.306, 17.446], [2.501, 8.963, 14.757], [1.031, 8.142, 12.71], [8.508, 2.124, 5.462], [8.577, 10.37, 11.359], [9.2, 8.319, 6.078], [2.02, 7.169, 8.95], [8.0, 7.351, 5.472], [5.596, 1.099, 9.928], [5.835, 0.018, 8.72], [7.683, 8.998, 11.378], [1.862, 1.843, 8.978], [3.276, 1.653, 5.832], [4.65, 7.627, 9.274], [7.937, 2.191, 10.018], [2.498, 5.506, 8.859], [9.802, 4.223, 11.409], [0.657, 6.981, 11.662], [7.36, 5.384, 11.548], [0.836, 7.257, 10.06], [7.012, 6.582, 7.749], [8.868, 5.499, 10.996], [3.934, 6.487, 6.371], [3.18, 7.953, 9.848], [9.583, 1.3, 7.698], [5.411, 6.386, 5.677], [4.66, 1.943, 6.651], [0.157, 7.94, 5.429], [6.974, 6.236, 6.148], [0.12, 9.862, 14.391], [2.992, 1.995, 10.152], [6.416, 2.301, 10.676], [1.915, 0.639, 7.887], [9.534, 1.0, 6.095], [1.792, 3.168, 8.016], [2.84, 7.321, 5.512], [8.152, 7.243, 8.71], [7.395, 0.229, 8.313], [2.162, 9.77, 5.626], [4.149, 7.168, 7.813], [7.429, 4.682, 5.83], [3.195, 5.057, 6.596], [1.643, 8.293, 6.009], [7.908, 3.275, 14.138], [5.386, 6.446, 10.104], [9.048, 9.944, 5.827], [7.467, 2.858, 7.743], [9.564, 6.736, 11.775], [1.601, 3.039, 12.243], [6.748, 2.203, 13.876], [4.41, 3.12, 7.74], [1.981, 0.748, 6.241], [1.785, 1.772, 11.299], [0.659, 1.646, 10.088], [5.48, 8.983, 8.991], [10.094, 1.497, 13.719], [7.337, 3.072, 6.135], [9.196, 7.953, 7.681], [1.437, 8.235, 7.606], [1.086, 8.445, 14.316], [10.204, 1.737, 16.46], [0.482, 1.112, 19.009], [2.241, 0.42, 23.143], [0.488, 6.819, 23.567], [3.992, 5.158, 18.537], [2.244, 9.667, 21.559], [3.991, 3.01, 19.93], [5.742, 9.674, 21.555], [9.24, 0.422, 23.141], [5.741, 7.147, 21.756], [9.361, 9.022, 19.135], [5.741, 0.424, 23.139], [2.029, 0.392, 12.091], [7.306, 0.702, 14.234], [5.741, 1.897, 21.749], [5.881, 7.742, 19.057], [7.492, 8.261, 22.039], [7.492, 4.379, 23.512], [5.741, 5.674, 23.144], [0.492, 3.007, 22.041], [3.992, 4.378, 23.516], [7.592, 2.797, 16.726], [8.797, 10.366, 13.323], [9.474, 3.247, 15.356], [6.542, 5.954, 19.369], [4.008, 8.036, 19.798], [3.082, 7.509, 17.021], [8.082, 8.539, 12.895], [0.491, 4.377, 23.512], [9.242, 7.142, 21.746], [7.284, 2.935, 19.816], [7.494, 6.821, 23.566], [2.863, 10.344, 18.633], [7.492, 3.011, 22.038], [2.241, 7.14, 21.753], [7.55, 8.49, 19.888], [3.99, 8.259, 22.043], [5.717, 4.251, 19.452], [7.491, 9.629, 23.514], [0.49, 9.626, 23.51], [3.437, 1.306, 16.646], [2.241, 1.89, 21.751], [1.67, 1.175, 14.947], [5.608, 7.427, 17.171], [3.989, 6.82, 23.571], [4.314, 5.749, 16.513], [9.242, 1.893, 21.751], [5.769, 0.408, 18.609], [1.981, 2.77, 18.251], [2.233, 4.543, 19.36], [3.99, 3.01, 22.041], [4.08, 1.397, 18.533], [5.539, 2.868, 17.773], [2.271, 8.413, 18.691], [2.241, 5.67, 23.144], [5.74, 4.425, 21.557], [3.99, 1.57, 23.567], [3.992, 9.628, 23.516], [7.37, 1.556, 18.362], [7.49, 1.571, 23.564], [9.239, 9.67, 21.556], [3.923, 9.545, 12.393], [3.516, 2.378, 14.975], [9.242, 4.419, 21.555], [0.491, 1.568, 23.57], [9.755, 4.746, 16.598], [1.255, 0.691, 17.119], [0.618, 8.359, 19.915], [9.241, 5.673, 23.138], [8.634, 0.132, 18.305], [0.492, 8.256, 22.038], [2.243, 4.419, 21.56], [0.911, 2.349, 19.1], [0.145, 4.191, 14.03], [4.946, 5.387, 12.561], [0.399, 7.27, 15.177], [0.543, 3.364, 19.927], [3.85, 1.255, 13.316], [6.116, 9.465, 11.504], [1.333, 6.074, 18.449], [3.317, 0.238, 12.636], [4.472, 6.62, 14.632], [9.14, 7.568, 17.85], [6.38, 3.48, 16.759], [6.438, 2.151, 12.274], [4.331, 8.765, 15.654], [5.311, 7.68, 12.724], [0.553, 0.763, 14.326], [5.505, 2.562, 14.869], [4.865, 6.544, 13.327], [3.3, 4.217, 15.709], [10.466, 6.49, 16.942], [5.113, 8.933, 12.242]]}, "structure_after_r2SCAN": {"cell_angstrom": [10.5, 10.5, 29.0], "elements": "O O O O Si O O Si O Si O Si O O O O O Si Si O O Si Si Si O Si O O O Si O O O Si Si O O O Si O Si O O Si O Si O O Si O O O O O Si O O O O O O Si O Si Si O O O Si O O Si O O Hf O O O O O Hf O Hf Hf O O O Hf Hf O Hf Hf O O Hf Hf O O O O O O O O O Hf O O Hf Hf O O O O O O O Hf O O O Hf Hf Hf O Hf Hf O O O Hf O O O Hf O O O Hf O Hf O Hf O B O O O O O O O B O O B O Sn O B O B O Sn B", "tags": "111010101100111010101010011111110101000001110000000000011001110011110001112212122212112122222111111122121221212212112121112111222212211221112122111111111111111111111", "positions_angstrom": [[1.438, 5.555, 12.127], [7.841, 8.174, 9.982], [5.956, 4.458, 16.237], [5.884, 2.443, 5.701], [0.566, 4.215, 12.491], [0.564, 1.267, 5.616], [5.695, 3.786, 10.413], [8.22, 1.629, 8.501], [8.811, 5.884, 9.4], [5.857, 5.257, 11.09], [4.979, 0.571, 7.467], [3.121, 4.092, 7.884], [1.149, 8.979, 17.115], [2.664, 8.902, 14.611], [1.121, 8.077, 12.677], [8.508, 2.124, 5.462], [8.484, 10.301, 11.485], [9.2, 8.319, 6.078], [2.038, 7.15, 8.92], [8.0, 7.351, 5.472], [5.591, 1.055, 9.965], [5.835, 0.018, 8.72], [7.665, 8.884, 11.417], [1.862, 1.843, 8.978], [3.276, 1.653, 5.832], [4.654, 7.646, 9.258], [7.933, 2.17, 10.031], [2.532, 5.488, 8.867], [9.826, 4.194, 11.39], [0.711, 6.918, 11.628], [7.394, 5.395, 11.534], [0.86, 7.205, 10.038], [7.012, 6.582, 7.749], [8.909, 5.48, 10.978], [3.934, 6.487, 6.371], [3.184, 7.939, 9.839], [9.583, 1.3, 7.698], [5.411, 6.386, 5.677], [4.66, 1.943, 6.651], [0.157, 7.94, 5.429], [6.974, 6.236, 6.148], [0.189, 9.693, 14.423], [2.987, 1.964, 10.158], [6.406, 2.294, 10.652], [1.915, 0.639, 7.887], [9.534, 1.0, 6.095], [1.792, 3.168, 8.016], [2.84, 7.321, 5.512], [8.152, 7.243, 8.71], [7.395, 0.229, 8.313], [2.162, 9.77, 5.626], [4.149, 7.168, 7.813], [7.429, 4.682, 5.83], [3.195, 5.057, 6.596], [1.643, 8.293, 6.009], [7.994, 3.174, 14.01], [5.426, 6.487, 10.095], [9.048, 9.944, 5.827], [7.467, 2.858, 7.743], [9.618, 6.698, 11.776], [1.616, 2.982, 12.25], [6.824, 2.142, 13.785], [4.41, 3.12, 7.74], [1.981, 0.748, 6.241], [1.76, 1.743, 11.274], [0.641, 1.65, 10.071], [5.497, 8.982, 8.969], [10.087, 1.294, 13.61], [7.337, 3.072, 6.135], [9.196, 7.953, 7.681], [1.437, 8.235, 7.606], [1.173, 8.31, 14.284], [10.323, 1.538, 16.325], [0.498, 0.572, 18.868], [2.284, 0.093, 22.894], [0.531, 6.492, 23.318], [3.875, 4.744, 18.365], [2.287, 9.34, 21.31], [4.084, 2.734, 19.701], [5.785, 9.347, 21.306], [9.283, 0.094, 22.892], [5.784, 6.82, 21.507], [9.37, 8.964, 19.049], [5.784, 0.097, 22.891], [1.992, 0.345, 12.04], [7.24, 0.6, 14.152], [5.784, 1.57, 21.501], [5.899, 7.914, 18.694], [7.535, 7.934, 21.79], [7.535, 4.052, 23.263], [5.784, 5.347, 22.895], [0.536, 2.68, 21.792], [4.035, 4.051, 23.267], [7.567, 2.537, 16.479], [8.766, 10.16, 13.418], [9.516, 3.091, 15.313], [6.145, 5.965, 18.736], [4.11, 7.857, 19.576], [3.265, 7.119, 16.984], [8.046, 8.363, 12.915], [0.534, 4.05, 23.263], [9.285, 6.815, 21.497], [7.291, 2.778, 19.514], [7.537, 6.494, 23.317], [2.933, 10.116, 18.546], [7.535, 2.684, 21.789], [2.284, 6.813, 21.504], [7.596, 8.218, 19.651], [4.033, 7.932, 21.794], [5.736, 4.1, 19.198], [7.534, 9.302, 23.265], [0.533, 9.299, 23.261], [3.569, 0.818, 16.412], [2.284, 1.563, 21.502], [1.715, 1.03, 14.765], [5.763, 8.169, 16.639], [4.032, 6.492, 23.322], [4.129, 5.163, 16.411], [9.285, 1.566, 21.502], [5.806, 0.075, 18.487], [2.028, 2.22, 18.112], [2.145, 4.135, 19.188], [4.034, 2.683, 21.792], [4.153, 1.131, 18.372], [5.48, 2.556, 17.492], [2.314, 8.23, 18.65], [2.284, 5.343, 22.896], [5.784, 4.098, 21.308], [4.034, 1.243, 23.318], [4.036, 9.301, 23.267], [7.331, 1.347, 18.115], [7.533, 1.244, 23.316], [9.282, 9.343, 21.307], [3.819, 9.393, 12.125], [3.532, 2.008, 14.858], [9.285, 4.092, 21.306], [0.534, 1.241, 23.321], [9.638, 4.615, 16.534], [1.381, 0.412, 16.932], [0.614, 8.089, 19.662], [9.284, 5.346, 22.889], [8.613, -0.05, 18.035], [0.535, 7.929, 21.789], [2.286, 4.092, 21.311], [0.924, 1.821, 18.953], [0.164, 4.093, 14.02], [4.992, 5.496, 12.476], [0.645, 7.057, 15.12], [0.516, 2.894, 19.676], [3.964, 1.019, 13.174], [6.058, 9.184, 11.504], [1.3, 5.66, 18.256], [3.294, 0.092, 12.461], [4.293, 6.282, 14.646], [9.228, 7.583, 17.625], [6.222, 3.072, 16.275], [6.36, 2.167, 12.253], [4.166, 8.169, 15.586], [5.162, 7.825, 13.255], [0.546, 0.612, 14.253], [5.609, 2.507, 14.894], [4.833, 6.479, 13.39], [3.062, 3.777, 15.611], [10.454, 6.318, 16.871], [5.033, 8.826, 12.276]]}, "run_times": ["melt and quench of 2 cells with the learned potential PET-MAD, 64 runs (165 atoms): 3,891 to 7,274 s each on 4 vCPUs (AMD EPYC).", "r²SCAN relaxation, 127 runs (165 atoms): 132 to 909 s each on 16 vCPUs (AMD EPYC, Intel Xeon).", "HSE06 single point, 4 runs (165 atoms): 714 to 772 s each on 16 vCPUs (Intel Xeon)."]}